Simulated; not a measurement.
{"formula": "Fe2Pd5Au2", "space_group": "C2/m", "property": "plasma frequency and Fermi velocity", "method": {"name": "r²SCAN", "program": "The DFT code and BoltzTraP2 26.3.1", "known_error": "In our tests on 28 metals, its plasma frequencies missed the measured ones by 13% in the median and were mostly too high, most of all in the magnets Fe and FeSn, at 1.7 and 2.6 times the measured."}, "notes": ["BoltzTraP2 interpolated the bands from 3416 irreducible k-points. The sums over the Fermi surface are at 300 K, without spin–orbit coupling. The plasma frequency is Drude's, unscreened. All electrons are taken to have one mean free path λ, which isn't calculated. Correlations that make electrons heavier are left out.", "These are the figures of the magnetic order that is given, and can change much with that order.", "The remaining notes are on the crystal's structure and ground state.", "r²SCAN puts the magnetic metals Cr, Fe and Co too low in energy beside many of their compounds, so one that has been made can seem unstable, most of all where that element is among its competing phases.", "r²SCAN can give a metal moments that are too large, or that the real one lacks, and can choose the wrong order."], "values": {"plasma_frequency_eV": 4.79, "rms_fermi_velocity_1e5_m_per_s": 4.87, "resistivity_times_mean_free_path_1e-16_ohm_m2": 14.0, "lowest_plasma_frequency_eV": 4.49, "highest_plasma_frequency_eV": 5.07, "resistivity_times_mean_free_path_along_best_axis_1e-16_ohm_m2": 12.1, "resistivity_times_mean_free_path_along_worst_axis_1e-16_ohm_m2": 17.7, "spin_polarisation_of_current_percent": 65}, "structure": {"cell": {"a": 11.939, "b": 3.82, "c": 6.249, "beta": 108.32}, "sites": [["Fe", "4i", 0.1242, 0, 0.6831], ["Pd", "2a", 0, 0, 0], ["Pd", "4i", 0.2255, 0, 0.3343], ["Pd", "4i", 0.3344, 0, 0.0063], ["Au", "4i", 0.4461, 0, 0.6617]], "relaxed_in": "r²SCAN", "starting_structure": "a calculated one from the Alexandria database"}, "ground_state": {"method": "r²SCAN", "program": "dft", "energy_above_hull_meV_per_atom": 44, "magnetic_order": "ferromagnetic"}, "notes_on_the_results": {"notes": ["The plasma frequency is 5.07 eV at 6° from the normal to the bc plane, 4.79 along b and 4.49 at 6° from c, with a root mean square of 4.79.", "The resistivity times λ is 12.1 × 10⁻¹⁶ Ω m² along b, 13.3 at 4° from the normal to the bc plane and 17.7 at 4° from c, with a harmonic mean of 14.0.", "The mean plasma frequency is 4.34 eV for the majority spin and 2.02 eV for the minority spin, which add in squares. In these sums the two spins have 0.12 and 0.43 states per eV and atom, with root-mean-square velocities of 9.34 and 2.33 × 10⁵ m/s. With one relaxation time, the current's spin polarisation is 65%, in favour of the majority spin."]}, "run_times": {"this_property": ["r²SCAN single point with band energies, 18 runs (9 atoms, 800 k-points, spin-polarised): from 19 s (bands at 379 k-points) to 54 s (bands at 320 k-points) on 16 vCPUs (AMD EPYC), summing to 11 min.", "BoltzTraP2, band interpolation and Boltzmann transport, 3 runs (9 atoms, 12 bands): from 27 s (1,171 irreducible k-points) to 35 s (429 irreducible k-points) on 4 vCPUs (AMD EPYC), summing to 93 s.", "BoltzTraP2, band interpolation and Boltzmann transport (9 atoms, 12 bands, 3,416 irreducible k-points): 49 s on 32 vCPUs (Intel Xeon).", "Together these used 3.5 vCPU-hours."]}}